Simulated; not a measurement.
{"formula": "GeSe2", "space_group": "I-42d", "property": "a dopant's or impurity's charge states, levels and formation energy", "of": {"defect": "Nb on Ge's site"}, "series": ["Guests on Ge's site in GeSe2 (I-42d)", "Nb on Ge's site in different crystals"], "results": {"r²SCAN+rVV10": {"method": {"name": "r²SCAN+rVV10 supercell at one k-point, searched from several starting structures in PBEsol, corrected for its size, and set against HSE06's band edges, with the energies of the states that are stable or nearly so from a larger supercell of 96 atoms", "program": "VASP 6.6.1 for the supercells and the alignment of the band edges, and our DFT code for the host's permittivities, gap in HSE06 and competing phases, with our own scripts for the search, the relaxations and the size correction", "known_error": "As it's run here, against 33 measured levels of 4d and 5d metals on a site (21 in Si or Ge), this method was 0.18 eV off on average, or 14% of the gap (35% at worst), and mostly too high, where guessing mid-gap is 26% off. Any that it didn't find in the gap (5) count as at its edge. That passed our mark. As it's run here, 16 levels of single donors were 0.12 eV from measured ones on average, or 39% of their mean depth. It gave no value for 4 more, which may be the harder ones. The tests of the method as it's run here weren't blind: the calculation, and our rules for which values count, were refined after results on those cases had been seen, though nothing was fitted to them. With earlier builds and no larger supercell, a blind test missed our pass mark on 20 donors, whose depths were 0.15 eV from measured ones on average (75% of the mean depth). Formation energies were checked only for 8 interstitial 3d metals in Si, and were 0.43 eV (16%) from measured ones on average, and mostly too low.", "formation_energies": "They are VASP's, all raised by 0.01 eV, which is our DFT code's difference from it on single points at a charge of 0, each with its own elements. That is because VASP's PAW files here are lighter."}, "values": {"host_band_gap_in_HSE06_eV": 2.38, "stable_charges": [1, 0, -2], "further_charges_may_be_stable": true, "transition_levels": [{"charges": "+1/0", "above_valence_band_eV": 0.88, "below_conduction_band_eV": 1.5}, {"charges": "0/-2", "above_valence_band_eV": 1.72, "below_conduction_band_eV": 0.65}], "formation_energy_with_fermi_level_at_valence_band_top_eV": {"+1": 0.64, "0": 1.52, "-1": 3.31, "-2": 4.96, "-3": 7.47, "-4": 9.99, "-5": 12.65}, "formation_energy_with_fermi_level_in_mid_gap_eV": 1.52, "growth_for_these_energies": {"favours_the_defect": "most", "chemical_potentials_from_elements_at_0_K_eV": {"Nb": -2.18, "Ge": -0.06}, "in_equilibrium_with": ["solid NbSe₂ from the Materials Project"]}, "unpaired_electrons": {"+1": 0, "0": 1, "-2": 1}, "capture_of_a_carrier": {"charge_before": 1, "captures": "electron", "zero_phonon_line_eV": 1.5, "relaxation_energy_eV": 0.15, "mean_phonon_energy_meV": 27, "huang_rhys_factor": 5.7, "classical_barrier_to_nonradiative_capture_eV": 2.96, "emission_peak_if_radiative_eV": 1.35, "emission_width_at_300_K_eV": 0.22}}, "bader_charges": {"method": "Bader's partition of r²SCAN+rVV10's density in our DFT code, on VASP's structures and spins, in units of e. They are usually much smaller than formal charges.", "by_the_cell's_charge": {"+1": {"guest": 1.71, "atom_that_it_replaces": 1.01, "nearest_neighbours": [{"element": "Se", "count": 4, "mean_charge": -0.6, "in_the_perfect_crystal": -0.5}]}, "0": {"guest": 1.59, "atom_that_it_replaces": 1.01, "nearest_neighbours": [{"element": "Se", "count": 4, "mean_charge": -0.64, "in_the_perfect_crystal": -0.5}]}, "−2": {"guest": 1.59, "atom_that_it_replaces": 1.01, "nearest_neighbours": [{"element": "Se", "count": 5, "mean_charge": -0.65, "in_the_perfect_crystal": -0.5}]}}}, "second_code": {"method": "Our DFT code repeated the stable states in r²SCAN+rVV10 as single points on VASP's structures and spins, with its own PAW files and its own energies of the elements. It then searched each for a lower electronic state, with the spin free and the atoms held. The structures, the band edges, any change in a larger supercell and any hydrogen-like estimate are taken from the first calculation, so those aren't checked.", "levels_above_valence_band": {"(+1/0)": {"VASP_eV": 0.88, "dft_eV": 0.87, "difference_as_percent_of_the_gap": -0.3}, "(0/−2)": {"VASP_eV": 1.72, "dft_eV": 1.71, "difference_as_percent_of_the_gap": -0.3}}, "formation_energy_from_the_elements_in_mid_gap": {"VASP_eV": -0.61, "dft_eV": -0.6, "difference_as_percent": 1.3}, "search_by_charge": {"+1": "It found no state more than 0.05 eV lower.", "0": "It found no state more than 0.05 eV lower.", "−2": "It found no state more than 0.05 eV lower."}}, "g0w0": {"method": "Our DFT code ran G₀W₀ from r²SCAN, without spin–orbit coupling, on the host's own cell, with a k-mesh of 4×4×4, and on the defect's closed shells, with the supercell's 48 sites and one k-point. A closed shell's quasiparticle gives the level with the atoms held, and our own code corrects that for the cell's size, taking its charge as a point. VASP's energy of the relaxation that follows is added where an electron leaves, and subtracted where one arrives. A level that takes several electrons at once is the mean of its steps. These levels weren't converged in the cell's size or checked against measurements, and a d or f level can depend strongly on the functional from which G₀W₀ starts.", "levels": {"(+1/0)": {"r²SCAN+rVV10's_level_as_percent_of_HSE06's_gap": 37, "G₀W₀'s_level_above_its_valence_band_eV": 1.05, "as_percent_of_its_gap": 39, "steps": [{"from_charge": 1, "to_charge": 0, "G₀W₀'s_level_with_the_atoms_held_eV": 1.22, "r²SCAN+rVV10's_relaxation_energy_eV": 0.15, "change_in_a_larger_supercell_eV": -0.01}]}}}}, "HSE06": {"method": {"name": "HSE06 supercell at one k-point, with the atoms relaxed from where r²SCAN+rVV10 left them after a search in PBEsol, and corrected for its size, with r²SCAN+rVV10's changes of energy in a larger supercell of 96 atoms", "program": "Our DFT code, after the semilocal runs in VASP 6.6.1, with our own scripts for the search, the relaxations and the size correction", "known_error": "As it's run here, against 33 measured levels of 4d and 5d metals on a site (21 in Si or Ge), this method was 0.12 eV off on average, or 10% of the gap (32% at worst), and mostly too high, where guessing mid-gap is 26% off. Any that it didn't find in the gap (6) count as at its edge. That passed our mark. As it's run here, 19 levels of single donors were 0.10 eV from measured ones on average, or 32% of their mean depth. It gave no value for 1 more, which may be the harder ones. The tests of the method as it's run here weren't blind: the calculation, and our rules for which values count, were refined after results on those cases had been seen, though nothing was fitted to them. With an earlier build of VASP, no larger supercell and the atoms held, a blind test missed our pass mark on 20 donors, whose depths were 0.13 eV from measured ones on average (59% of the mean depth)."}, "values": {"host_band_gap_eV": 2.45, "stable_charges": [1, 0, -2], "transition_levels": [{"charges": "+1/0", "above_valence_band_eV": 0.8, "below_conduction_band_eV": 1.65}, {"charges": "0/-2", "above_valence_band_eV": 1.8, "below_conduction_band_eV": 0.64}]}}, "DD-RSH-CAM": {"method": {"name": "DD-RSH-CAM supercell at one k-point, with the atoms relaxed from where r²SCAN+rVV10 left them after a search in PBEsol, and corrected for its size, with r²SCAN+rVV10's changes of energy in a larger supercell of 96 atoms", "program": "Our DFT code, after the semilocal runs in VASP 6.6.1, with our own scripts for the search, the relaxations and the size correction", "known_error": "As it's run here, against 31 measured levels of 4d and 5d metals on a site (21 in Si or Ge), this method was 0.17 eV off on average, or 13% of the gap (32% at worst), and mostly too high, where guessing mid-gap is 25% off. Any that it didn't find in the gap (6) count as at its edge. That passed our mark. It gave no value for 2 more. As it's run here, 20 levels of single donors were 0.15 eV from measured ones on average, or 50% of their mean depth, and mostly too deep. The tests of the method as it's run here weren't blind: the calculation, and our rules for which values count, were refined after results on those cases had been seen, though nothing was fitted to them. With an earlier build of VASP, no larger supercell and the atoms held, a blind test missed our pass mark on 17 donors, whose depths were 0.19 eV from measured ones on average (79% of the mean depth)."}, "values": {"host_band_gap_eV": 2.85, "stable_charges": [1, 0, -2], "transition_levels": [{"charges": "+1/0", "above_valence_band_eV": 0.94, "below_conduction_band_eV": 1.92}, {"charges": "0/-2", "above_valence_band_eV": 2.06, "below_conduction_band_eV": 0.8}]}}}, "formation_energy_from_the_elements_in_mid_gap": {"about": "The guest comes from its element at 0 K, and any atom that it replaces returns to its own, so no compound limits their chemical potentials. The Fermi level is in the middle of HSE06's gap, and each method has its own lowest charge there. The elements have r²SCAN's structures and magnetic orders in each method, but for weak moments and moves worth under 0.05 eV, and any change that r²SCAN found in a larger supercell is added in each. Unless it's noted otherwise, the r²SCAN and rev-vdW-DF2 values are VASP's, shifted by our DFT code's difference from it on single points in r²SCAN. The HSE06 value comes from the same code and supercells as its levels, with no dispersion forces. The rev-vdW-DF2 value comes from single points in VASP on r²SCAN's structures and spins, at each charge within 0.5 eV of the lowest in r²SCAN. HSE06's and rev-vdW-DF2's formation energies haven't been checked against measurements. HSE06's value rests on elemental Nb, and a hybrid is poorly suited to a metal with partly filled d bands.", "r²SCAN+rVV10": {"program": "VASP, shifted towards our DFT code", "charge": 0, "energy_eV": -0.6}, "HSE06": {"program": "our DFT code", "charge": 0, "energy_eV": -0.55, "by_charge_with_fermi_level_at_valence_band_top_eV": {"+1": -1.35, "0": -0.55, "−2": 3.05}}, "rev-vdW-DF2": {"program": "VASP, shifted towards our DFT code", "charge": 0, "energy_eV": -0.34}, "agreement": {"on_the_sign": "they agree", "spread_eV": 0.26, "spread_as_percent_of_the_mean_size": 52}}, "explaining_quantities": {"about": "These are for the first supercell, and the charges that came out stable, except those whose energy is only an estimate. Each functional relaxes from the last one's structure, and stops once it's predicted to gain under 8 meV more (16 in r²SCAN, after its first step), so distances may be a few hundredths of an Å off its own minimum, or still the last one's. One k-point can split bonds that should be equal, by as much as 6% for a soft centre in a narrow gap, and so a splitting of that size doesn't show a real distortion. A guest's move off its site may be false too. Orbitals are Kohn–Sham ones at the supercell's one k-point, which misses the band edges, and count from that functional's own valence-band top with no correction for the cell's charge, so they aren't transition levels. The nearest atoms needn't all be bonded.", "host_band_edges_on_r²SCAN+rVV10's_structure_with_the_mean_potentials_aligned": {"r²SCAN+rVV10": {"valence_band_top_eV": 0.0, "conduction_band_bottom_eV": 1.8}, "HSE06": {"valence_band_top_eV": -0.28, "conduction_band_bottom_eV": 2.09}}, "host_static_permittivity_in_r²SCAN_principal_values": [9.4, 9.4, 10.5], "r²SCAN+rVV10": {"moments_and_shares": "within VASP's atomic spheres", "nearest_atoms_of_the_replaced_atom_Å": {"Se": [2.37, 2.37, 2.37, 2.37]}, "by_charge": {"+1": {"nearest_atoms_Å": {"Se": [2.43, 2.43, 2.44, 2.44]}, "guest_off_its_site_Å": 0.03, "largest_move_of_a_host_atom_Å": 0.11, "the_cell's_moment_μB": 0, "highest_filled_orbital": {"eV": -0.19, "percent_on_the_guest": 1}, "lowest_empty_orbital": {"eV": 0.87, "percent_on_the_guest": 53}}, "0": {"nearest_atoms_Å": {"Se": [2.45, 2.45, 2.46, 2.46]}, "guest_off_its_site_Å": 0.01, "largest_move_of_a_host_atom_Å": 0.1, "the_cell's_moment_μB": 1, "moment_on_the_guest_μB": 0.63, "highest_filled_orbital": {"eV": 0.67, "percent_on_the_guest": 55}, "lowest_empty_orbital": {"eV": 1.61, "percent_on_the_guest": 38}}, "-2": {"nearest_atoms_Å": {"Se": [2.48, 2.51, 2.52, 2.59, 2.6]}, "guest_off_its_site_Å": 0.32, "largest_move_of_a_host_atom_Å": 1.31, "the_cell's_moment_μB": 1, "moment_on_the_guest_μB": 0.63, "highest_filled_orbital": {"eV": 0.9, "percent_on_the_guest": 56}, "lowest_empty_orbital": {"eV": 1.72, "percent_on_the_guest": 43}}}}, "HSE06": {"moments_and_shares": "Hirshfeld's and Voronoi's, in our DFT code", "nearest_atoms_of_the_replaced_atom_Å": {"Se": [2.36, 2.36, 2.36, 2.36]}, "by_charge": {"+1": {"nearest_atoms_Å": {"Se": [2.41, 2.42, 2.42, 2.42]}, "guest_off_its_site_Å": 0.03, "largest_move_of_a_host_atom_Å": 0.1, "the_cell's_moment_μB": 0, "highest_filled_orbital": {"eV": -0.23, "percent_on_the_guest": 1}, "lowest_empty_orbital": {"eV": 1.37, "percent_on_the_guest": 44}}, "0": {"nearest_atoms_Å": {"Se": [2.43, 2.43, 2.43, 2.43]}, "guest_off_its_site_Å": 0.01, "largest_move_of_a_host_atom_Å": 0.1, "the_cell's_moment_μB": 1, "moment_on_the_guest_μB": 0.73, "highest_filled_orbital": {"eV": 0.6, "percent_on_the_guest": 44}, "lowest_empty_orbital": {"eV": 2.21, "percent_on_the_guest": 31}}, "-2": {"nearest_atoms_Å": {"Se": [2.47, 2.49, 2.51, 2.57, 2.57]}, "guest_off_its_site_Å": 0.34, "largest_move_of_a_host_atom_Å": 1.33, "the_cell's_moment_μB": 1, "moment_on_the_guest_μB": 0.74, "highest_filled_orbital": {"eV": 0.83, "percent_on_the_guest": 46}, "lowest_empty_orbital": {"eV": 2.32, "percent_on_the_guest": 34}}}}, "DD-RSH-CAM": {"moments_and_shares": "Hirshfeld's and Voronoi's, in our DFT code", "nearest_atoms_of_the_replaced_atom_Å": {"Se": [2.36, 2.36, 2.36, 2.36]}, "by_charge": {"+1": {"nearest_atoms_Å": {"Se": [2.4, 2.4, 2.4, 2.4]}, "guest_off_its_site_Å": 0.03, "largest_move_of_a_host_atom_Å": 0.1, "the_cell's_moment_μB": 0, "highest_filled_orbital": {"eV": -0.23, "percent_on_the_guest": 1}, "lowest_empty_orbital": {"eV": 1.75, "percent_on_the_guest": 43}}, "0": {"nearest_atoms_Å": {"Se": [2.43, 2.43, 2.43, 2.43]}, "guest_off_its_site_Å": 0.01, "largest_move_of_a_host_atom_Å": 0.1, "the_cell's_moment_μB": 1, "moment_on_the_guest_μB": 0.76, "highest_filled_orbital": {"eV": 0.49, "percent_on_the_guest": 41}, "lowest_empty_orbital": {"eV": 2.64, "percent_on_the_guest": 30}}, "-2": {"nearest_atoms_Å": {"Se": [2.47, 2.49, 2.51, 2.57, 2.58]}, "guest_off_its_site_Å": 0.34, "largest_move_of_a_host_atom_Å": 1.32, "the_cell's_moment_μB": 1, "moment_on_the_guest_μB": 0.79, "highest_filled_orbital": {"eV": 0.72, "percent_on_the_guest": 41}, "lowest_empty_orbital": {"eV": 2.71, "percent_on_the_guest": 35}}}}}, "structure": {"host": {"relaxed_in": "r²SCAN+rVV10", "relaxed_by": "our DFT code", "cell": {"a": 5.793, "c": 9.642}, "sites": [["Ge", "4a", 0, 0, 0], ["Se", "8d", 0.2477, 0.25, 0.125]], "starting_structure": "a calculated one from the Materials Project"}, "defect_in_r²SCAN+rVV10": {"supercell_vectors_Å": [[-11.586, 0.0, 0.0], [0.0, -11.586, 0.0], [-5.793, -5.793, 9.642]], "the_16_nearest_atoms_from_the_guest_by_charge_Å": {"+1": [["Se", 1.54, -1.43, -1.22], ["Se", -1.5, 1.48, -1.23], ["Se", -1.48, -1.51, 1.21], ["Se", 1.45, 1.55, 1.2], ["Ge", 0.0, -2.97, 2.45], ["Ge", -0.02, 2.99, 2.46], ["Ge", -2.97, 0.02, -2.47], ["Ge", 2.98, 0.05, -2.49], ["Se", 1.42, -1.45, 3.59], ["Se", -1.47, -1.39, -3.63], ["Se", -1.43, 1.48, 3.61], ["Se", 1.46, 1.44, -3.64], ["Se", 1.43, -4.34, 1.18], ["Se", 4.34, -1.42, 1.2], ["Se", -4.34, -1.41, -1.2], ["Se", -1.44, -4.33, -1.23]], "0": [["Se", -1.5, 1.49, -1.25], ["Se", 1.47, 1.5, 1.26], ["Se", 1.51, -1.46, -1.27], ["Se", -1.48, -1.51, 1.25], ["Ge", -2.97, 0.04, -2.43], ["Ge", -0.03, -2.98, 2.42], ["Ge", 0.03, 2.98, 2.44], ["Ge", 3.0, -0.01, -2.43], ["Se", 1.43, -1.49, 3.57], ["Se", -1.49, -1.41, -3.58], ["Se", 1.5, 1.43, -3.59], ["Se", -1.41, 1.49, 3.61], ["Se", -4.33, 1.44, 1.26], ["Se", 1.44, 4.34, -1.23], ["Se", -4.36, -1.42, -1.19], ["Se", -1.43, -4.35, -1.23]], "-2": [["Se", 1.48, -1.33, -1.47], ["Se", -1.88, -1.59, 0.47], ["Se", -1.54, 1.54, -1.26], ["Se", 1.48, 1.97, 0.81], ["Se", 0.76, -0.66, 2.39], ["Ge", -0.41, -2.65, 1.96], ["Ge", 0.02, 3.17, 2.15], ["Ge", 2.86, 0.16, -2.67], ["Se", -1.45, 1.66, 3.31], ["Ge", -3.01, 0.27, -2.63], ["Se", -1.56, -1.3, -3.75], ["Se", 1.38, 1.63, -3.8], ["Se", 1.26, -4.12, 1.04], ["Se", 4.3, -1.3, 1.05], ["Se", -1.47, -4.24, -1.54], ["Se", 4.25, 1.62, -1.41]]}}}, "notes": {"on all the methods": ["Charges from +1 to −5 were calculated, in a supercell of 48 atoms whose images lie 11.6 Å apart. There, at one mean-value k-point, away from Γ, VASP relaxed 101 defect structures with PBEsol, and then, with r²SCAN+rVV10, the best at each charge that the defect held. A relaxation stops, often at its first step in the second functional, once it is predicted to gain under 4 meV more in the first or 8 meV in the second (16 after its first step), and that gain is counted. One that runs out of steps may have up to 50 meV left. The size correction (after Kumagai and Oba) uses a static permittivity of 9.4 to 10.5 by axis. Of the structures in PBEsol, 68 began from random distortions, at charges of +1, 0, −1, −2, −3, −4 and −5, and seven of these came to no usable end. Where PBEsol left other forms near the best there, the lowest few were relaxed in r²SCAN+rVV10 too. Last, four in PBEsol began from the best structure of a nearby charge. That stage, with its finds carried to nearby charges, lowered the first supercell's own state by 0.21 eV at −4 and 0.07 eV at −5. Since the first supercell's size can decide between close structures, one more of them, at a charge of −2, was relaxed in r²SCAN+rVV10 in a larger one too. No clearly lower state came of that.", "Only the nearest neighbours are listed, so longer bonds may be left out.", "Every value leaves out spin–orbit coupling, which in r²SCAN+rVV10 narrows the host's gap by 0.06 eV (4%).", "The host was relaxed with its symmetry kept. On a coarser k-mesh that both codes took, VASP's gap with the supercell's PAW files differs from our DFT code's in HSE06 by +0.000 eV (+0.0%), and in DD-RSH-CAM by −0.019 eV (−0.7%).", "DD-RSH-CAM's share of exact exchange comes from the electronic permittivity in r²SCAN, and wasn't made self-consistent. Fitted to the screening in the random-phase approximation on r²SCAN's bands, its inverse range is 1.19 Å⁻¹.", "The search can still miss a lower structure. In 91 settled defects of a random sample, twelve further random starting structures at each charge that they held lowered the least energy at some Fermi level by over 0.1 eV in 11, in r²SCAN's first supercell. The median of those falls was 0.4 eV (17% of the gap), and the largest 1.9 eV. Counting unstable charges too, 27 of 424 states fell by over 0.1 eV. This record's values include no such further random structures.", "At a charge of −4 and −5, the stage with random starts replaced the search's earlier state, for a gain of under 0.5 eV. That earlier state didn't go on to any larger supercell or hybrid, where it could be the lower. ", "To scale any error here, 0.1 eV is 4.2% of this crystal's gap in HSE06. The tests and other runs of ours that the methods' notes cite mostly used earlier builds of the programs."], "on r²SCAN+rVV10": ["Aligned by the mean electrostatic potential, HSE06's valence-band top lies 0.28 eV below r²SCAN+rVV10's, and its conduction-band bottom 0.29 eV above r²SCAN+rVV10's, whose gap is 1.80 eV with the supercell's settings. Unless it is said below, a deep level stays put while those edges move, so its depth changes by that edge's shift.", "With r²SCAN+rVV10, VASP also relaxed the states that are stable or nearly so in a larger supercell, of 96 atoms whose images lie 15.1 Å apart, and corrected them likewise. That changed their energies by −0.02 eV at +1, −0.03 eV at 0, −0.02 eV at −1, −0.09 eV at −2, −0.05 eV at −3 and +0.07 eV at −4. The results include those changes, while the structures and the relaxation that follows a capture are the first cell's. Any other charge takes the change of the nearest one that was repeated. Counting from the valence-band top, the first cell alone gave (+1/0) at 0.89 eV; (0/−2) at 1.75 eV.", "The level (0/−2) takes more than one electron at once, but there the charge −1 lies 0.08 eV higher, so near that a negative U isn't shown.", "At a charge of +1, it has 4 Se at 2.43 Å, where Ge had 4 Se at 2.37 Å. At a charge of 0, with one unpaired electron and 67% of the atoms' spin on one Nb, it has 4 Se at 2.45 Å, where Ge had 4 Se at 2.37 Å. At a charge of −2, with one unpaired electron and 69% of the atoms' spin on one Nb, it has 5 Se at 2.48 to 2.60 Å, where Ge had 4 Se at 2.37 Å, and lies 0.3 Å off the site, and one Se atom has moved 1.3 Å towards the defect's site.", "At a charge of −5 it or the atoms near it can rearrange, but the best such structure that was found misses being stable by 0.56 eV where it comes nearest: it has 5 Se at 2.34 to 2.69 Å, where Ge had 4 Se at 2.37 Å, and lies 0.6 Å off the site, and one Se atom has moved 1.3 Å towards the defect's site.", "At a charge of +1 the defect can capture an electron from the conduction-band bottom, which frees 1.50 eV. The atoms then move, by 2.0 amu^½ Å in mass-weighted distance, and give 0.15 eV to phonons, so the emission peaks at 1.35 eV. Of that relaxation, 0.07 eV is the correction for the cell's size, mostly for the ions' polarisation beyond it. The motion and its forces are only those within the cell. By the forces that set off that motion, the phonons' mean energy is 27 meV, and so the Huang–Rhys factor is 5.7. That makes the band 0.15 eV wide at half its height in the cold, and 0.22 eV at 300 K. The two states' parabolas cross 3.0 eV up, which is the classical barrier to capture without light. Any error in HSE06's gap passes into these energies. Stiff modes rule the phonons' mean energy, so the Huang–Rhys factor is a lower bound. This isn't the light of a transition within Nb's own d or f shells, which wasn't calculated. In our tests of an earlier version of this method in GaN, emission peaks were 0.15 to 0.9 eV too low, or 4 to 26% of its gap.", "At a charge of −5 at least one starting structure didn't settle, or moved atoms too far out for this cell, and is left out. Where Nb has a partly filled d or f shell, its levels are less sure, since r²SCAN misplaces such a shell.", "The size correction reaches 2.7 eV in the first supercell, so the energy at a charge of −4 and −5 is less sure.", "The chemical potentials rest on energies at 0 K in r²SCAN+rVV10, by our DFT code, of the elements, the host and any competing phases, each relaxed within its symmetry and searched for lower magnetic states in small cells. Those phases were picked from lists of known and predicted crystals by earlier calculations and learned potentials' estimates, so one may have been missed. Unmeasured cells that seem to be only the host with a little of the guest weren't counted.", "The formation energy depends only on the difference between the two chemical potentials, and other pairs may give the same."], "on HSE06": ["Our DFT code then relaxed the perfect cell and eight of the defect's structures in HSE06, on the same lattice but without dispersion forces. The perfect cell's atoms moved by up to 0.02 Å, which gained 0.05 eV, and the defect's structures were given the same moves beforehand. The valence-band top and the gap of 2.44 eV are HSE06's by our DFT code for the crystal's own cell, whose atoms were relaxed likewise, but on a k-mesh and with its symmetry kept. That widened the gap by 0.07 eV.", "At each structure's end our DFT code searched for a lower electronic state, with the net spin free. The atoms were held in that search, so it can miss a state that is lower only once they have moved. For the states that count it found none more than 0.03 eV lower.", "With r²SCAN+rVV10, VASP also relaxed the states that are stable or nearly so in a larger supercell, of 96 atoms whose images lie 15.1 Å apart, and corrected them likewise. That changed their energies by −0.02 eV at +1, −0.03 eV at 0, −0.02 eV at −1, −0.09 eV at −2, −0.05 eV at −3 and +0.07 eV at −4. HSE06 wasn't run in that cell, and its energies at those charges are given the same changes. Any other charge takes the change of the nearest one that was repeated.", "As the Fermi level rises through the gap, the defect's charge goes from +1 to 0, then −2. (+1/0) lies 0.80 eV above the valence-band top and 1.65 eV below the conduction-band bottom. (0/−2) lies 1.80 eV above the valence-band top and 0.64 eV below the conduction-band bottom. It takes more than one electron at once (negative U), and there the charge −1 lies 0.18 eV higher.", "Counting from the valence-band top, the study from r²SCAN+rVV10's energies, in HSE06's gap of 2.38 eV on r²SCAN's structure, has (+1/0) at 0.87 eV; (0/−2) at 1.72 eV.", "At a charge of +1, it has 4 Se at 2.42 Å, where Ge had 4 Se at 2.36 Å. At a charge of 0, with one unpaired electron and 73% of the atoms' spin on one Nb, it has 4 Se at 2.43 Å, where Ge had 4 Se at 2.36 Å. At a charge of −2, with one unpaired electron and 71% of the atoms' spin on one Nb, it has 5 Se at 2.47 to 2.57 Å, where Ge had 4 Se at 2.36 Å, and lies 0.3 Å off the site, and one Se atom has moved 1.3 Å towards the defect's site.", "The defect's own relaxation in HSE06 gained 0.02 eV at +1, 0.01 eV at 0, 0.02 eV at −1, 0.02 eV at −2, 0.03 eV at −3, 0.06 eV at −4 and 0.06 eV at −5.", "The following capture's numbers are only for information, and aren't settled, since one of its two states isn't counted as stable. At a charge of −2 the defect can capture a hole from the valence-band top, which frees 1.62 eV. The atoms then move, by 2.4 amu^½ Å in mass-weighted distance, and give 0.19 eV to phonons, so the emission peaks at 1.43 eV. Of that relaxation, 0.07 eV is the correction for the cell's size, mostly for the ions' polarisation beyond it. The motion and its forces are only those within the cell. By the forces that set off that motion, the phonons' mean energy is 25 meV, and so the Huang–Rhys factor is 7.6. That makes the band 0.16 eV wide at half its height in the cold, and 0.24 eV at 300 K. The two states' parabolas cross 2.7 eV up, which is the classical barrier to capture without light. Any error in HSE06's gap passes into these energies. This capture is at the level (−1/−2), 1.62 eV above the valence-band top and 0.82 eV below the conduction-band bottom. That isn't among the levels above, since the state at a charge of −1 misses being stable by 0.18 eV where it comes nearest. In that state, it has 5 Se at 2.44 to 2.57 Å, where Ge had 4 Se at 2.36 Å, and lies 0.3 Å off the site, and one Se atom has moved 1.3 Å towards the defect's site.", "At a charge of −5 at least one starting structure didn't settle, or moved atoms too far out for this cell, and is left out. Where Nb has a partly filled d or f shell, its levels are less sure, since its starting structures and spins come from semilocal functionals, and a hybrid too can misplace such a shell.", "HSE06 often makes so wide a gap too narrow, by a few tenths of an eV or, in the widest, by over 2 eV, so levels may lie further from one edge or both than is given, and one just inside the true gap may be missed."], "on DD-RSH-CAM": ["Our DFT code then relaxed the perfect cell and eight of the defect's structures in DD-RSH-CAM, on the same lattice but without dispersion forces. The perfect cell's atoms moved by up to 0.02 Å, which gained 0.07 eV, and the defect's structures were given the same moves beforehand. The valence-band top and the gap of 2.85 eV are DD-RSH-CAM's by our DFT code for the crystal's own cell, whose atoms were relaxed likewise, but on a k-mesh and with its symmetry kept. That widened the gap by 0.09 eV. DD-RSH-CAM's share of exact exchange falls from 100% at short range to 14% at long range, which is the inverse of the crystal's electronic permittivity, and is half way between at 0.4 Å.", "At each structure's end our DFT code searched for a lower electronic state, with the net spin free. The atoms were held in that search, so it can miss a state that is lower only once they have moved. For the states that count it found none more than 0.03 eV lower.", "With r²SCAN+rVV10, VASP also relaxed the states that are stable or nearly so in a larger supercell, of 96 atoms whose images lie 15.1 Å apart, and corrected them likewise. That changed their energies by −0.02 eV at +1, −0.03 eV at 0, −0.02 eV at −1, −0.09 eV at −2, −0.05 eV at −3 and +0.07 eV at −4. DD-RSH-CAM wasn't run in that cell, and its energies at those charges are given the same changes. Any other charge takes the change of the nearest one that was repeated.", "As the Fermi level rises through the gap, the defect's charge goes from +1 to 0, then −2. (+1/0) lies 0.94 eV above the valence-band top and 1.92 eV below the conduction-band bottom. (0/−2) lies 2.06 eV above the valence-band top and 0.80 eV below the conduction-band bottom. It takes more than one electron at once (negative U), and there the charge −1 lies 0.29 eV higher.", "Counting from the valence-band top, the study from r²SCAN+rVV10's energies, in HSE06's gap of 2.4 eV, has (+1/0) at 0.87 eV; (0/−2) at 1.72 eV. That puts (+1/0) 1.50 eV and (0/−2) 0.65 eV below HSE06's conduction-band bottom.", "At a charge of +1, it has 4 Se at 2.40 Å, where Ge had 4 Se at 2.36 Å. At a charge of 0, with one unpaired electron and 76% of the atoms' spin on one Nb, it has 4 Se at 2.43 Å, where Ge had 4 Se at 2.36 Å. At a charge of −2, with one unpaired electron and 75% of the atoms' spin on one Nb, it has 5 Se at 2.47 to 2.58 Å, where Ge had 4 Se at 2.36 Å, and lies 0.3 Å off the site, and one Se atom has moved 1.3 Å towards the defect's site.", "At a charge of −5 it can rearrange, but the best such structure that was found misses being stable by 0.50 eV where it comes nearest: it has 5 Se at 2.32 to 2.67 Å, where Ge had 4 Se at 2.36 Å, and lies 0.6 Å off the site, and one Se atom has moved 1.4 Å towards the defect's site.", "The defect's own relaxation in DD-RSH-CAM gained 0.02 eV at +1, 0.01 eV at 0, 0.03 eV at −1, 0.02 eV at −2, 0.05 eV at −3, 0.07 eV at −4 and 0.07 eV at −5.", "The following capture's numbers are only for information, and aren't settled, since one of its two states isn't counted as stable. At a charge of −2 the defect can capture a hole from the valence-band top, which frees 1.76 eV. The atoms then move, by 2.4 amu^½ Å in mass-weighted distance, and give 0.20 eV to phonons, so the emission peaks at 1.57 eV. Of that relaxation, 0.08 eV is the correction for the cell's size, mostly for the ions' polarisation beyond it. The motion and its forces are only those within the cell. By the forces that set off that motion, the phonons' mean energy is 26 meV, and so the Huang–Rhys factor is 7.7. That makes the band 0.17 eV wide at half its height in the cold, and 0.25 eV at 300 K. The two states' parabolas cross 3.1 eV up, which is the classical barrier to capture without light. Any error in DD-RSH-CAM's gap passes into these energies. This capture is at the level (−1/−2), 1.76 eV above the valence-band top and 1.09 eV below the conduction-band bottom. That isn't among the levels above, since the state at a charge of −1 misses being stable by 0.29 eV where it comes nearest. In that state, it has 5 Se at 2.45 to 2.57 Å, where Ge had 4 Se at 2.36 Å, and lies 0.3 Å off the site, and one Se atom has moved 1.3 Å towards the defect's site.", "At a charge of −5 at least one starting structure didn't settle, or moved atoms too far out for this cell, and is left out. Where Nb has a partly filled d or f shell, its levels are less sure, since its starting structures and spins come from semilocal functionals, and a hybrid too can misplace such a shell."]}, "run_times": ["HSE06 single point, with a search for lower states, in our DFT code, 2 runs (48 atoms): 146 to 217 s each on 8 vCPUs (AMD EPYC, Intel Xeon).", "HSE06 relaxation, with a search for lower states, in our DFT code, 9 runs (48 atoms): 101 to 1,679 s each on 8 vCPUs (AMD EPYC, Intel Xeon).", "HSE06 band edges of the host in our DFT code (6 atoms): 10 s on 16 vCPUs (AMD EPYC).", "HSE06 relaxation of the host's own cell in our DFT code (6 atoms): 11 s on 8 vCPUs (AMD EPYC).", "HSE06 band edges of the host in our DFT code (6 atoms): 81 s on 8 vCPUs (Intel Xeon).", "DD-RSH-CAM single point, with a search for lower states, in our DFT code, 2 runs (48 atoms): 196 to 322 s each on 8 vCPUs (AMD EPYC, Intel Xeon).", "DD-RSH-CAM relaxation, with a search for lower states, in our DFT code, 9 runs (48 atoms): 168 to 3,335 s each on 8 vCPUs (AMD EPYC, Intel Xeon).", "DD-RSH-CAM band edges of the host in our DFT code (6 atoms): 13 s on 16 vCPUs (AMD EPYC).", "DD-RSH-CAM relaxation of the host's own cell in our DFT code (6 atoms): 17 s on 8 vCPUs (AMD EPYC).", "DD-RSH-CAM band edges of the host in our DFT code (6 atoms): 32 s on 8 vCPUs (Intel Xeon).", "HSE06 single point of a reference in our DFT code, 2 runs (1 to 2 atoms): 16 to 20 s each on 8 vCPUs (AMD EPYC).", "r²SCAN+rVV10 single point, with a search for lower states, in our DFT code, 4 runs (48 atoms): 47 to 127 s each on 8 vCPUs (AMD EPYC, Intel Xeon).", "r²SCAN+rVV10 single point of a reference in our DFT code, 2 runs (1 to 2 atoms): 3 s each on 8 vCPUs (AMD EPYC).", "G₀W₀ of the host in our DFT code (6 atoms): 13 s on 16 vCPUs (AMD EPYC).", "G₀W₀ of a doped supercell in our DFT code (48 atoms): 55 s on 16 vCPUs (AMD EPYC)."]}